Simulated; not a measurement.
{"formula": "Sc12Ni5Ga", "space_group": "Immm", "property": "orbital make-up of the electronic states", "method": {"name": "r²SCAN, with Löwdin's projections of the states", "program": "our DFT code", "known_error": "In our tests on 61 crystals, our DFT code and VASP agreed within 0.05 eV on a centre and 1 point on a share nine times in ten, but another choice of orbitals often changes a share by 10 to 60% of itself, and typically moves a centre by 0.1 eV, or by 0.3 for an early metal's d and 0.7 for a metal's p."}, "notes": ["Our DFT code projects the states on free atoms' orbitals, made orthogonal by Löwdin's method, and our own script averages over energy, so counts and shares are approximate.", "A shell's centre is the mean energy of the middle 80% of its filled states, over all its element's atoms, and its marks are the means around their 10% and 90% points. Its count includes its share of the bonds, so a formally empty shell has one too.", "Energies are from the Fermi level, and states are counted down to −12 eV, or −17 for Sc 3d, Ga 4s and Ga 4p. A shell may have gaps between its marks, so its centre is a mean and needn't be a level. Weight in a distant band can pull a mark far out, and the centre too.", "Densities of states are of both spins, and are converged to about 5%, except beside narrow peaks and in dips. Those at the Fermi level are averaged over about 0.1 eV, so beside a steep edge they take in its tail.", "The rest of the states lies in shells that aren't named, such as most elements' outer s, or in no orbital, as between the atoms. Most metals' empty p shells aren't projected on, so their neighbours' counts and shares take in part of that weight.", "The d shell of Sc is wide enough to take in part of the neighbours' states, so its weight in the filled states and at the Fermi level can be too high."], "structure": {"cell": {"a": 8.677, "b": 8.763, "c": 9.108}, "sites": [["Sc", "8l", 0, 0.1943, 0.2266], ["Sc", "8m", 0.2975, 0, 0.3258], ["Sc", "8n", 0.2832, 0.1821, 0], ["Ni", "2a", 0, 0, 0], ["Ni", "4g", 0, 0.354, 0], ["Ni", "4j", 0.5, 0, 0.1277], ["Ga", "2c", 0.5, 0.5, 0]], "relaxed_in": "r²SCAN", "starting_structure": "a calculated one from the Alexandria database"}, "values": {"filled_shells": {"Sc 3d": {"electrons_per_atom": 1.9, "centre_eV": -1.5, "lower_mark_eV": -3.3, "upper_mark_eV": -0.2}, "Ni 3d": {"electrons_per_atom": 8.9, "centre_eV": -2.32, "lower_mark_eV": -3.1, "upper_mark_eV": -1.4}, "Ga 4s": {"electrons_per_atom": 1.3, "centre_eV": -6.32, "lower_mark_eV": -6.9, "upper_mark_eV": -3.7}, "Ga 4p": {"electrons_per_atom": 3.0, "centre_eV": -1.8, "lower_mark_eV": -3.5, "upper_mark_eV": -0.6}}, "states_at_the_fermi_level_per_eV_per_atom": 0.91, "mean_states_per_eV_per_atom_in_ranges_from_the_fermi_level": {"−1.5 to 0 eV": 0.77, "−0.3 to 0 eV": 0.81, "0 to 0.3 eV": 0.88, "0 to 1.5 eV": 1.22}, "shares_at_the_fermi_level_percent": {"Sc 3d": 66, "Ni 3d": 12, "Ga 4p": 2, "the rest": 20}, "states_at_the_fermi_level_per_eV_per_atom_of_its_element": {"Sc 3d": 0.9, "Ni 3d": 0.4, "Ga 4s": 0.011, "Ga 4p": 0.33}}, "ground_state": {"method": "r²SCAN", "program": "our DFT code", "energy_above_hull_meV_per_atom": 3, "magnetic_order": "none"}, "notes_on_the_results": {"notes": ["Within 1.5 eV of the Fermi level the density of states, per eV and atom and averaged over about 0.1 eV, is highest (1.85) at +1.05 eV. Within 1.5 eV of the Fermi level it is lowest (0.50) at −1.35 eV."]}, "run_times": {"this_property": ["Our DFT code, r²SCAN single point with density of states (18 atoms, 6×6×6 k-mesh, 11×11×11 k-mesh for the density of states): 1.7 min on 16 vCPUs (AMD EPYC)."]}}